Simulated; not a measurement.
{"formula": "Sr2ZnGa2", "space_group": "C2/m", "property": "plasma frequency and Fermi velocity", "method": {"name": "r²SCAN", "program": "The DFT code and BoltzTraP2 26.3.1", "known_error": "In our tests on 28 metals, its plasma frequencies missed the measured ones by 13% in the median and were mostly too high, most of all in the magnets Fe and FeSn, at 1.7 and 2.6 times the measured."}, "notes": ["BoltzTraP2 interpolated the bands from 1684 irreducible k-points. The sums over the Fermi surface are at 300 K, without spin–orbit coupling. The plasma frequency is Drude's, unscreened. All electrons are taken to have one mean free path λ, which isn't calculated. Correlations that make electrons heavier are left out."], "values": {"plasma_frequency_eV": 2.78, "rms_fermi_velocity_1e5_m_per_s": 3.67, "resistivity_times_mean_free_path_1e-16_ohm_m2": 26.0, "lowest_plasma_frequency_eV": 2.29, "highest_plasma_frequency_eV": 3.31, "resistivity_times_mean_free_path_along_best_axis_1e-16_ohm_m2": 18.8, "resistivity_times_mean_free_path_along_worst_axis_1e-16_ohm_m2": 37.2}, "structure": {"cell": {"a": 10.971, "b": 4.766, "c": 11.344, "beta": 117.68}, "sites": [["Sr", "4i", 0.0884, 0, 0.3868], ["Sr", "4i", 0.3126, 0, 0.8359], ["Zn", "4i", 0.3758, 0, 0.1492], ["Ga", "4i", 0.0813, 0, 0.9435], ["Ga", "4i", 0.391, 0, 0.3904]], "relaxed_in": "r²SCAN", "starting_structure": "a calculated one from the Alexandria database"}, "ground_state": {"method": "r²SCAN", "program": "dft", "energy_above_hull_meV_per_atom": 31, "magnetic_order": "none"}, "notes_on_the_results": {"notes": ["The plasma frequency is 3.31 eV along b, 2.66 at 12° from c and 2.29 at 12° from the normal to the bc plane, with a root mean square of 2.78. On their own k-mesh, these sums have 0.58 states per eV and atom at the Fermi level.", "The resistivity times λ is 18.8 × 10⁻¹⁶ Ω m² along b, 28.5 at 13° from c and 37.2 at 13° from the normal to the bc plane, with a harmonic mean of 26.0."]}, "run_times": {"this_property": ["r²SCAN single point with band energies, 7 runs (10 atoms, 192 k-points): from 12 s (bands at 86 k-points) to 49 s (bands at 1,684 k-points) on 16 vCPUs (AMD EPYC), summing to 3.0 min.", "BoltzTraP2, band interpolation and Boltzmann transport, 4 runs (10 atoms, 5 bands): from 2 s (86 irreducible k-points) to 11 s (1,684 irreducible k-points) on 4 vCPUs (Intel Xeon), summing to 19 s.", "Together these used 48 vCPU-minutes."]}}